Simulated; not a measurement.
{"formula": "Cu3PSe4", "space_group": "I-42m", "property": "Raman spectrum", "method": {"name": "harmonic modes at Γ, from force constants, Born charges and Raman tensors by perturbation theory in r²SCAN, with Placzek's formula for a powder's areas at 532 nm and 300 K, off resonance", "program": "The DFT code, with our own scripts for the modes, their symmetries and their areas", "known_error": "In our tests on 40 insulators, half of 110 measured Raman lines were met within 1.4%, and nine in ten within 7%."}, "notes": ["Strongest means of largest area. Widths aren't calculated, and a narrow line may stand taller.", "Only a few kinds of bond are examined in naming a mode's motion, so it may also stretch others.", "The remaining notes are on the crystal's structure and ground state.", "r²SCAN puts Cu's and Ag's filled d levels too high, so such a compound's gap is typically 0.6 to 1.1 eV too narrow, and can close."], "caution": "Some of these results are doubtful; see the notes after them.", "structure": {"cell": {"a": 5.497, "c": 10.826}, "sites": [["Cu", "2a", 0, 0, 0], ["Cu", "4d", 0, 0.5, 0.25], ["P", "2b", 0, 0, 0.5], ["Se", "8i", 0.239, 0.239, 0.3767]], "relaxed_in": "r²SCAN", "starting_structure": "a calculated one from the Open Quantum Materials Database"}, "values": {"lines_allowed_by_symmetry": 14, "strongest_line_cm-1": null, "strongest_line_percent_of_area": null, "strongest_line_efficiency_1e-9_per_cm_per_sr": null, "total_efficiency_1e-9_per_cm_per_sr": null, "lines": [{"frequency_cm-1": 55, "symmetry": "E", "area_percent_of_strongest": null, "kinetic_energy_and_motion": "Cu 61%, Se 38%"}, {"frequency_cm-1": 71, "symmetry": "B1", "area_percent_of_strongest": null, "kinetic_energy_and_motion": "Cu 70%, Se 30%"}, {"frequency_cm-1": 98, "symmetry": "E", "area_percent_of_strongest": null, "kinetic_energy_and_motion": "Cu 51%, Se 41%"}, {"frequency_cm-1": 102, "symmetry": "B2", "area_percent_of_strongest": null, "kinetic_energy_and_motion": "Cu 68%, Se 24%"}, {"frequency_cm-1": 147, "symmetry": "E", "area_percent_of_strongest": null, "kinetic_energy_and_motion": "Cu 75%, Se 24%; stretches Cu–Se"}, {"frequency_cm-1": 162, "symmetry": "B2", "area_percent_of_strongest": null, "kinetic_energy_and_motion": "Cu 59%, Se 39%; stretches Cu–Se"}, {"frequency_cm-1": 179, "symmetry": "A1", "area_percent_of_strongest": null, "kinetic_energy_and_motion": "Se 100%"}, {"frequency_cm-1": 184, "symmetry": "B2", "area_percent_of_strongest": null, "kinetic_energy_and_motion": "Se 64%, Cu 36%; stretches Cu–Se"}, {"frequency_cm-1": 191, "symmetry": "E", "area_percent_of_strongest": null, "kinetic_energy_and_motion": "Se 63%, Cu 37%; stretches Cu–Se"}, {"frequency_cm-1": 194, "symmetry": "A1", "area_percent_of_strongest": null, "kinetic_energy_and_motion": "Se 100%"}, {"frequency_cm-1": 199, "symmetry": "E", "area_percent_of_strongest": null, "kinetic_energy_and_motion": "Se 60%, Cu 40%; stretches Cu–Se"}, {"frequency_cm-1": 227, "symmetry": "B1", "area_percent_of_strongest": null, "kinetic_energy_and_motion": "Se 70%, Cu 30%; stretches Cu–Se"}, {"frequency_cm-1": 332, "symmetry": "E", "area_percent_of_strongest": null, "kinetic_energy_and_motion": "P 85%; stretches P–Se"}, {"frequency_cm-1": 354, "symmetry": "B2", "area_percent_of_strongest": null, "kinetic_energy_and_motion": "P 84%; stretches P–Se"}], "optical_modes_by_where_symmetry_allows_them": {"Raman": "2A1 + 2B1", "Raman and infrared": "4B2 + 6E", "neither Raman nor infrared": "A2"}, "mean_electronic_permittivity": null}, "ground_state": {"method": "r²SCAN", "program": "dft", "energy_above_hull_meV_per_atom": 0, "magnetic_order": "none"}, "notes_on_the_results": {"notes": ["In r²SCAN the crystal has almost no gap, so any laser would be in resonance.", "In r²SCAN the least direct gap is only 0.28 eV, under our limit of 0.3 eV, below which the response to a field may not be converged.", "In r²SCAN the least direct gap is only 0.28 eV, under our limit of 0.7 eV, below which a response of third order depends strongly on the gap, and may not be converged. So the lines' areas, the permittivity and any longitudinal frequency are unsettled, and nothing that rests on them counts as a value.", "By the unsettled areas, the line of largest area, at 179 cm⁻¹ and of symmetry A1, has an efficiency of 415380 × 10⁻⁹ per cm and steradian, and 44% of the area of all the transverse lines. Together, they have 951053 × 10⁻⁹ per cm and steradian.", "The line at 194 cm⁻¹ is 82% as strong as the strongest, so a small error could make them change places.", "In the vibration at 179 cm⁻¹, with the largest move of an atom taken as 0.1 Å, the first-order changes of length include +0.06 Å for P–Se (2.29 Å long) and −0.09 to +0.01 Å for Cu–Se (2.38 to 2.43 Å long, and changing most at 2.43).", "For the three strongest lines by the unsettled areas, the sites with at least 15% of the kinetic energy are: Se (100%) in the A1 line at 179 cm⁻¹; Se (100%) in the A1 line at 194 cm⁻¹; Se (60%) and Cu2 (40%) in the E line at 199 cm⁻¹. An element's sites are numbered in the structure's order.", "With a least direct gap of only 0.28 eV in r²SCAN, the Raman strengths are rough, and in our test a gap of 1.2 eV gave ZnO the wrong strongest line. They grow fast as a gap narrows, so any error in the gap shows in them, and a laser of 2.33 eV that is near the real gap, or above it, gives other strengths, by resonance.", "Polar modes are given at their transverse frequencies, with only the Raman area that is scattered within about 15 cm⁻¹ of those. Their longitudinal and oblique waves scatter at other frequencies, up to 361 cm⁻¹, and are left out of the lines, the total and the shares.", "A separate calculation of its harmonic spectrum, by frozen waves, found no imaginary mode at its own wavevectors."]}, "run_times": {"this_property": ["r²SCAN DFPT Γ-point phonons with their ground state, 2 runs (8 atoms): 38 s (245 k-points) and 1.8 min (972 k-points) on 16 vCPUs (AMD EPYC).", "r²SCAN DFPT Γ-point phonons, permittivity and Born charges with their ground state (8 atoms, 245 k-points, further k-points of its own for the field's response): 82 s on 16 vCPUs (AMD EPYC).", "r²SCAN DFPT Raman tensors and χ⁽²⁾ with their ground state (8 atoms, 5×5×5 k-mesh, 10×10×10 k-mesh for the density and further k-points of its own for the field's response): 19 min on 16 vCPUs (AMD EPYC).", "Together these used 6.0 vCPU-hours."]}}